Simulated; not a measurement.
{"material": "amorphous SiO₂/largely crystalline HfO₂ with an oxide layer of 50% Lu and 50% Tl", "family": "dipole layers between amorphous silica and largely crystalline hafnia", "design": {"dopant": "Tl", "codopant": "Lu", "share": 50}, "added_cations_1e14_per_cm2": {"Lu": 3.63, "Tl": 3.63}, "method": "Learned potentials made this structure. NEP89 quenched the two films, and PET-MAD relaxed them, and then, with every mass set to 25 u, melted the middle of the stack at 5000 K, held it at 3200 K for 4.5 ps, cooled it to 1400 K in 9 ps and then to 100 K, and relaxed it. r²SCAN at 500 eV (PAW, Γ point, dipole correction) then relaxed it for up to 12 steps, towards 0.12 eV/Å. Atoms tagged 0 stayed where the potentials put them, and those tagged 2 moved as one body. The undoped stacks' and crystalline oxides' values were calculated beforehand in the DFT code, with the same PAW files. A threshold shift is the vacuum step of a blank, which is the same stack with a layer of HfO₂, less this stack's.", "check_against_measurements": "This method missed its check: for six elements, differences between mean shifts were 0.32 V off, where 0.25 was allowed and predicting no change gives 0.44. That supports a large change's direction, and not its size. The other quantities are unchecked. No measured shift was compared for Lu. No measured shift was compared for Tl.", "limits": "There is no silicon channel, gate metal or fixed charge, and the layer was put at the interface by hand. The potentials have no explicit long-range electrostatics. PET-MAD's energies favour large dipoles more than r²SCAN's do, so it probably exaggerates differences between layers. The slab's free faces can set its gap. The melt's height is fixed by an assumed volume for each oxide, which the added thickness mostly repeats.", "note": "This is one small glass. Its step scatters from glass to glass by 0.6 to 1.2 V, depending on the layer, so only the mean of many is a prediction. A state's shares are as the DFT code divides it among the atoms, and another division would give other shares.", "zero_of_the_shifts": "The blank only adds HfO₂ to HfO₂, which should shift nothing, yet its vacuum step lies 0.26 ± 0.05 V from that of the stack with no layer, for an unknown cause. So the zero of these shifts is unsure by about that much, and those from the blank were mostly more negative than the measured ones.", "threshold_shift_of_all_cells_V": {"mean": -0.734, "standard_error": 0.084, "cells": 125, "mean_from_the_stack_with_no_layer": -0.454}, "r2SCAN": {"vacuum_step_hafnia_less_silica_eV": -0.43, "slab_gap_eV": 3.347, "highest_filled_state_shares": {"Si": 0.0, "O": 0.9, "Hf": 0.03, "Tl": 0.01, "Lu": 0.06}, "lowest_empty_state_shares": {"Si": 0.02, "O": 0.4, "Hf": 0.17, "Tl": 0.4, "Lu": 0.02}, "threshold_shift_V": -1.175, "largest_force_left_eV_per_angstrom": 0.114, "dopants": {"Lu": {"effective_coordination_number": 5.93, "oxygen_bond_angstrom": 2.233, "share_of_its_oxygens_on_Si": 0.29, "share_of_its_oxygens_on_Hf": 0.86}, "Tl": {"effective_coordination_number": 4.6, "oxygen_bond_angstrom": 2.71, "share_of_its_oxygens_on_Si": 0.74, "share_of_its_oxygens_on_Hf": 0.74}}, "Si_O_Si_bridges": 40, "oxygens_on_one_Si": 16, "O_O_bonds": 0}, "structure_from_the_learned_potentials": {"cell_angstrom": [10.5, 10.5, 29.0], "elements": "Si Si O O Si O O Si O Si Si Si O O O O Si Si O O O O Si O O O O O Si O Si O O O O O Si O Si O Si O O O O O O O O O Si O Si Si Si Si O Si O O O O O Si Si O O O O O O Si O Hf O Hf O O O O O O O O O Hf O Hf Hf O O O O O O Hf Hf O Hf Hf O O O O O O Hf Hf O Hf Hf Hf O O Hf O Hf O O Hf O Hf O O Hf Hf O Hf O O O O O O Hf O O O O Hf O Hf O O Tl O O Lu Lu O O O O Lu Tl O Lu Tl O Tl", "tags": "0110000100011010001011010101101001010110101110000001011100011110110101012221211111212112122112121111211222211121222122222222121122211122112211111111111111111111", "positions_angstrom": [[4.136, 7.156, 6.387], [7.59, 0.464, 11.823], [7.88, 1.852, 10.992], [8.192, 3.64, 8.705], [0.783, 10.255, 6.039], [3.46, 0.611, 9.071], [5.888, 6.121, 8.606], [2.768, 6.479, 10.826], [10.328, 5.417, 7.984], [1.398, 2.364, 6.533], [1.23, 7.497, 5.958], [7.717, 6.5, 16.427], [8.198, 9.611, 11.088], [1.045, 3.868, 6.109], [2.524, 2.825, 9.992], [9.166, 0.664, 8.904], [3.33, 0.616, 7.464], [4.938, 7.411, 9.002], [3.507, 7.988, 15.745], [4.761, 0.127, 6.924], [1.675, 0.952, 15.638], [2.208, 6.778, 12.326], [5.347, 4.935, 7.584], [3.397, 1.051, 11.71], [4.253, 4.158, 8.493], [7.164, 4.958, 16.336], [7.31, 9.97, 7.14], [1.488, 6.455, 9.823], [9.032, 8.184, 11.133], [4.71, 5.647, 6.268], [8.522, 3.17, 10.249], [0.608, 2.029, 7.914], [0.932, 1.259, 5.404], [1.092, 0.665, 10.196], [3.703, 7.352, 7.946], [7.251, 5.122, 13.478], [5.804, 9.42, 7.208], [5.02, 2.853, 10.753], [8.286, 5.528, 12.335], [8.168, 1.87, 6.759], [0.003, 1.51, 9.31], [9.794, 10.191, 6.635], [8.136, 0.431, 13.359], [5.949, 0.519, 11.879], [7.486, 2.425, 14.928], [0.265, 6.257, 5.515], [1.03, 7.616, 7.588], [5.348, 8.243, 6.14], [2.071, 10.156, 7.057], [5.714, 8.797, 8.712], [7.937, 3.423, 7.132], [10.1, 2.778, 10.222], [8.584, 0.428, 7.382], [2.618, 1.23, 10.289], [3.868, 3.732, 9.996], [3.514, 9.22, 16.751], [6.418, 3.913, 6.955], [10.377, 4.962, 6.422], [2.784, 7.264, 5.53], [4.09, 7.385, 10.409], [2.129, 9.506, 17.593], [8.218, 4.459, 11.126], [4.958, 2.556, 13.392], [0.256, 6.779, 8.753], [4.894, 1.753, 11.993], [8.021, 7.014, 11.675], [2.973, 2.084, 6.834], [9.657, 7.636, 9.665], [0.846, 8.879, 5.188], [10.196, 8.337, 12.279], [8.918, 4.305, 6.177], [7.986, 0.862, 14.998], [3.481, 0.314, 23.748], [10.101, 7.311, 22.285], [5.967, 2.062, 21.984], [8.738, 5.449, 19.549], [5.964, 5.561, 21.992], [2.252, 3.93, 19.652], [9.511, 0.678, 15.612], [5.053, 1.982, 18.243], [4.462, 5.707, 17.997], [10.28, 2.149, 17.958], [0.716, 9.06, 21.992], [6.972, 10.458, 15.838], [0.713, 5.562, 21.998], [0.557, 6.944, 13.411], [6.942, 8.866, 19.179], [2.188, 2.062, 23.376], [5.927, 7.296, 18.546], [8.729, 3.81, 23.753], [8.69, 2.067, 21.789], [4.597, 7.308, 20.137], [10.034, 0.241, 20.162], [3.443, 2.069, 21.792], [4.335, 0.322, 20.166], [10.1, 3.812, 22.281], [3.611, 2.145, 19.698], [2.183, 3.83, 16.397], [6.009, 3.984, 14.654], [8.985, 2.02, 19.562], [5.966, 9.061, 21.989], [1.082, 6.8, 15.339], [6.734, 5.629, 19.336], [3.441, 9.06, 21.796], [3.479, 3.811, 23.751], [8.687, 5.56, 21.796], [2.187, 5.56, 23.381], [0.015, 6.992, 17.13], [9.592, 7.262, 20.094], [8.91, 9.145, 19.477], [2.186, 9.06, 23.38], [0.516, 0.416, 17.084], [8.729, 0.314, 23.743], [8.728, 7.311, 23.755], [7.436, 9.06, 23.377], [9.973, 5.096, 17.853], [10.104, 0.312, 22.276], [6.288, 3.81, 23.802], [3.438, 5.56, 21.795], [7.438, 2.062, 23.373], [3.478, 7.31, 23.749], [4.854, 0.312, 22.278], [6.29, 0.313, 23.802], [1.038, 3.81, 23.808], [1.088, 3.81, 18.057], [7.436, 5.56, 23.38], [6.38, 7.421, 16.472], [5.866, 3.977, 18.234], [1.041, 0.312, 23.803], [1.038, 7.313, 23.812], [6.288, 7.312, 23.805], [7.676, 3.373, 18.855], [2.27, 1.729, 18.224], [4.39, 5.177, 14.435], [4.85, 3.811, 22.277], [8.69, 9.058, 21.794], [10.097, 8.989, 17.743], [1.772, 6.003, 17.855], [0.716, 2.063, 21.989], [4.85, 7.309, 22.279], [4.532, 8.834, 18.026], [3.072, 5.834, 19.678], [1.958, 7.335, 20.046], [9.938, 3.841, 20.156], [0.579, 0.884, 13.497], [5.064, 3.495, 16.359], [7.998, 0.537, 18.684], [3.457, 2.004, 16.427], [3.091, 9.023, 19.705], [9.048, 6.817, 15.554], [9.835, 5.524, 12.902], [4.277, 0.046, 16.235], [4.793, 3.806, 20.055], [3.235, 5.862, 16.149], [2.65, 3.96, 13.373], [8.357, 6.893, 17.92], [6.114, 0.056, 17.787], [9.507, 3.79, 15.332], [3.463, 4.998, 10.915], [5.623, 8.489, 14.248]]}, "structure_after_r2SCAN": {"cell_angstrom": [10.5, 10.5, 29.0], "elements": "Si Si O O Si O O Si O Si Si Si O O O O Si Si O O O O Si O O O O O Si O Si O O O O O Si O Si O Si O O O O O O O O O Si O Si Si Si Si O Si O O O O O Si Si O O O O O O Si O Hf O Hf O O O O O O O O O Hf O Hf Hf O O O O O O Hf Hf O Hf Hf O O O O O O Hf Hf O Hf Hf Hf O O Hf O Hf O O Hf O Hf O O Hf Hf O Hf O O O O O O Hf O O O O Hf O Hf O O Tl O O Lu Lu O O O O Lu Tl O Lu Tl O Tl", "tags": "0110000100011010001011010101101001010110101110000001011100011110110101012221211111212112122112121111211222211121222122222222121122211122112211111111111111111111", "positions_angstrom": [[4.136, 7.156, 6.387], [7.477, 0.417, 11.626], [7.715, 1.796, 10.786], [8.192, 3.64, 8.705], [0.783, 10.255, 6.039], [3.46, 0.611, 9.071], [5.888, 6.121, 8.606], [2.731, 6.526, 10.824], [10.328, 5.417, 7.984], [1.398, 2.364, 6.533], [1.23, 7.497, 5.958], [7.988, 6.544, 15.756], [8.019, 9.589, 10.826], [1.045, 3.868, 6.109], [2.487, 2.822, 9.96], [9.166, 0.664, 8.904], [3.33, 0.616, 7.464], [4.938, 7.411, 9.002], [3.753, 8.045, 15.148], [4.761, 0.127, 6.924], [1.857, 1.064, 15.069], [2.1, 6.852, 12.27], [5.347, 4.935, 7.584], [3.306, 1.001, 11.687], [4.253, 4.158, 8.493], [7.448, 4.983, 15.87], [7.31, 9.97, 7.14], [1.469, 6.464, 9.799], [8.945, 8.239, 10.923], [4.71, 5.647, 6.268], [8.452, 3.119, 10.22], [0.608, 2.029, 7.914], [0.932, 1.259, 5.404], [1.076, 0.634, 10.123], [3.703, 7.352, 7.946], [7.301, 5.453, 13.318], [5.804, 9.42, 7.208], [4.928, 2.862, 10.815], [8.283, 5.604, 12.083], [8.168, 1.87, 6.759], [-0.015, 1.516, 9.302], [9.794, 10.191, 6.635], [8.176, 0.381, 13.076], [5.852, 0.488, 11.812], [7.52, 2.48, 14.476], [0.265, 6.257, 5.515], [1.03, 7.616, 7.588], [5.348, 8.243, 6.14], [2.071, 10.156, 7.057], [5.714, 8.797, 8.712], [7.937, 3.423, 7.132], [10.039, 2.74, 10.262], [8.584, 0.428, 7.382], [2.58, 1.226, 10.256], [3.825, 3.747, 9.993], [3.777, 9.303, 16.122], [6.418, 3.913, 6.955], [10.377, 4.962, 6.422], [2.784, 7.264, 5.53], [4.073, 7.412, 10.398], [2.389, 9.551, 16.985], [8.025, 4.344, 11.125], [4.805, 2.438, 13.432], [0.256, 6.779, 8.753], [4.784, 1.696, 11.997], [7.954, 7.009, 11.324], [2.973, 2.084, 6.834], [9.64, 7.709, 9.503], [0.846, 8.879, 5.188], [10.058, 8.444, 12.094], [8.918, 4.305, 6.177], [8.088, 0.937, 14.664], [3.849, 0.453, 23.098], [10.469, 7.451, 21.634], [6.335, 2.202, 21.334], [9.001, 5.555, 18.921], [6.333, 5.701, 21.341], [2.616, 4.02, 19.062], [9.656, 0.864, 15.186], [5.315, 2.192, 17.57], [4.729, 5.88, 17.438], [10.516, 2.303, 17.359], [1.084, 9.2, 21.342], [7.175, 10.543, 15.59], [1.081, 5.702, 21.348], [0.336, 7.049, 13.302], [7.238, 8.932, 18.58], [2.556, 2.202, 22.726], [6.224, 7.417, 17.858], [9.097, 3.95, 23.103], [9.058, 2.207, 21.139], [4.914, 7.46, 19.507], [10.409, 0.398, 19.495], [3.811, 2.208, 21.142], [4.732, 0.455, 19.461], [10.468, 3.951, 21.631], [3.914, 2.29, 19.044], [2.337, 3.928, 15.806], [6.072, 4.087, 14.203], [9.28, 2.168, 18.982], [6.334, 9.2, 21.339], [1.328, 6.889, 15.051], [7.014, 5.792, 18.746], [3.809, 9.199, 21.146], [3.847, 3.951, 23.101], [9.055, 5.7, 21.146], [2.555, 5.7, 22.731], [0.333, 7.126, 16.785], [9.936, 7.383, 19.357], [9.176, 9.32, 18.9], [2.555, 9.2, 22.729], [0.818, 0.547, 16.592], [9.098, 0.454, 23.093], [9.096, 7.451, 23.104], [7.804, 9.2, 22.727], [10.224, 5.195, 17.236], [10.472, 0.452, 21.626], [6.656, 3.95, 23.152], [3.806, 5.7, 21.144], [7.806, 2.202, 22.723], [3.846, 7.45, 23.099], [5.222, 0.452, 21.628], [6.658, 0.453, 23.152], [1.406, 3.95, 23.158], [1.343, 3.926, 17.541], [7.804, 5.7, 22.729], [6.621, 7.413, 15.772], [6.163, 4.162, 17.669], [1.409, 0.452, 23.152], [1.406, 7.453, 23.162], [6.656, 7.452, 23.155], [7.979, 3.549, 18.322], [2.518, 1.802, 17.626], [4.485, 5.263, 13.787], [5.218, 3.951, 21.627], [9.058, 9.197, 21.144], [10.33, 9.167, 17.178], [2.037, 6.034, 17.404], [1.084, 2.203, 21.339], [5.219, 7.449, 21.628], [4.809, 8.921, 17.384], [3.388, 5.971, 19.095], [2.264, 7.489, 19.446], [10.312, 3.989, 19.506], [0.505, 0.875, 13.058], [5.108, 3.88, 15.88], [8.158, 0.69, 18.339], [3.705, 2.119, 15.707], [3.402, 9.15, 19.076], [9.302, 6.946, 14.86], [9.868, 5.566, 12.476], [4.463, 0.164, 15.642], [5.125, 3.934, 19.456], [3.474, 5.908, 15.602], [2.367, 4.008, 13.107], [8.621, 6.982, 17.236], [6.258, 0.206, 17.454], [9.656, 3.72, 14.932], [3.411, 5.036, 10.851], [5.619, 8.086, 13.467]]}, "run_times": ["melt and quench of 2 cells with the learned potential PET-MAD, 64 runs (160 atoms): 1,968 to 5,215 s each on 4 vCPUs (AMD EPYC, Intel Xeon).", "r²SCAN relaxation, 125 runs (160 atoms): 128 to 1,288 s each on 16 vCPUs (AMD EPYC, Intel Xeon).", "HSE06 single point, 4 runs (160 atoms): 514 to 918 s each on 16 vCPUs (AMD EPYC, Intel Xeon)."]}